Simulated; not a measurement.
{"formula": "Ti4VNi3", "space_group": "P4/mmm", "property": "a calculation that gave no result", "of": {"calculation": "the spins' linear response", "settings": {"transition": "Néel", "functional": "r2SCAN"}}, "method": {"name": "the spins' linear response, for the crystal as relaxed in r²SCAN", "program": "dft"}, "notes": ["The remaining notes are on the crystal's structure and ground state.", "r²SCAN can give a metal moments that are too large, or that the real one lacks, and can choose the wrong order."], "caution": "The crystal's structure or ground state is in some doubt; see the notes after the results.", "structure": {"cell": {"a": 3.046, "c": 11.996}, "sites": [["Ti", "2g", 0, 0, 0.1357], ["Ti", "2g", 0, 0, 0.3804], ["V", "1c", 0.5, 0.5, 0], ["Ni", "1d", 0.5, 0.5, 0.5], ["Ni", "2h", 0.5, 0.5, 0.26]], "relaxed_in": "r²SCAN", "starting_structure": "a calculated one from the Alexandria database"}, "ground_state": {"method": "r²SCAN", "program": "dft", "energy_above_hull_meV_per_atom": 49, "magnetic_order": "antiferromagnetic", "kind_of_order_is_decided_in_this_method": false}, "notes_on_the_results": {"notes": ["The calculation in r²SCAN gave no ordering temperature. The response couldn't be completed, as happens where a moment dies on the finer mesh or the state is unstable, so there are no values.", "The remaining notes are on the crystal's structure and ground state.", "The magnetic order is undecided, since the lowest states are too close to rank with confidence."]}, "run_times": {"this_calculation": ["r²SCAN single point (16 atoms, 100 k-points, spin-polarised, light settings): 28 s on 4 vCPUs (AMD EPYC).", "r²SCAN single point with exchange couplings, stopped by an error (16 atoms, 432 k-points, spin-polarised): 7.2 min on 16 vCPUs (AMD EPYC).", "Together these used 1.9 vCPU-hours."]}}